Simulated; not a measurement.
{"formula": "PdSe6Br2", "space_group": "P-1", "property": "electric field gradients and quadrupole couplings", "method": {"name": "r²SCAN+rVV10", "program": "dft", "known_error": "In our tests on 74 crystals, 83 quadrupole couplings of various elements lay typically 10% from the measured ones, and within 25% four times in five, though small ones can be far off."}, "notes": ["The gradients are for atoms at rest. Vzz is the tensor's principal value of largest size. A coupling is the size of eQVzz/h, for the isotope's tabulated quadrupole moment Q (Stone, IAEA, INDC(NDS)-0833, 2021). A site's number counts its element's sites in the structure's order."], "caution": "The crystal's structure or ground state is in some doubt; see the notes after the results.", "values": {"sites": {"Pd": {"Vzz_1e21_V_per_m2": null}, "Se1": {"Vzz_1e21_V_per_m2": -64.5, "asymmetry": 0.28}, "Se2": {"Vzz_1e21_V_per_m2": -37.0, "asymmetry": 0.37}, "Se3": {"Vzz_1e21_V_per_m2": -64.9, "asymmetry": 0.26}, "Br": {"Vzz_1e21_V_per_m2": 35.9, "asymmetry": 0.05, "Vzz_axis": "towards a neighbouring Pd", "isotope": "79Br", "quadrupole_coupling_size_MHz": 268, "highest_NQR_line_MHz": 134}}}, "structure": {"cell": {"a": 4.367, "b": 7.592, "c": 8.025, "alpha": 66.25, "beta": 87.29, "gamma": 80.66}, "sites": [["Pd", "1a", 0, 0, 0], ["Se", "2i", 0.065, 0.5177, 0.7607], ["Se", "2i", 0.156, 0.73, 0.2859], ["Se", "2i", 0.1749, 0.2142, 0.4879], ["Br", "2i", 0.4026, 0.831, 0.8674]], "relaxed_in": "r²SCAN+rVV10", "starting_structure": "a calculated one from the Materials Project"}, "ground_state": {"method": "r²SCAN+rVV10", "program": "dft", "energy_above_hull_meV_per_atom": 4, "magnetic_order": "none"}, "notes_on_the_results": {"notes": ["In 10²¹ V/m², Vzz comes out as −13.9 (asymmetry 0.12) at Pd. That isn't given as a value, since it's what is left of large parts that cancel, on which our codes have disagreed.", "By Löwdin's projections, Br's p orbital along the axis of Vzz holds 1.60 electrons, and the two across it 1.90 each on average. These counts move charge from anions to cations, so they compare only between sites with like neighbours, and to about 0.03 electron. In our tests such counts followed large changes of a gradient, but not always those of about 10%.", "The remaining notes are on the crystal's structure and ground state.", "In our tests on compounds of Rh, Ir, Pd, Pt or Au with oxygen or a halogen, so narrow a gap in r²SCAN+rVV10 was typically 45 to 65% narrower than HSE06's, which may itself be too wide."]}, "run_times": {"this_property": ["r²SCAN+rVV10 single point with electric field gradients (9 atoms, 180 k-points): 12 s on 16 vCPUs (AMD EPYC).", "r²SCAN+rVV10 single point (9 atoms, 180 k-points): 14 s on 16 vCPUs (AMD EPYC).", "Together these used 6.9 vCPU-minutes."]}}